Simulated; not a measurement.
{"material": "AlN with Y on 8.33% of the cation sites, as a (0001) film at 0% biaxial strain", "series": ["AlN with 4 X on cation sites, in a cell of 48 formula units, as a film at 0% strain: the element X changes", "Wurtzites with 4 Y on cation sites, in a cell of 48 formula units, as a film at 0% strain: the host changes", "AlN with n Y on cation sites, in a cell of 48 formula units, as a film at 0% strain: the number n changes", "AlN with 4 Y on cation sites, in a cell of 48 formula units, as a film: the strain changes"], "method": "Plane-wave PAW DFT in our DFT code, with static nuclei, in a neutral periodic cell of 48 formula units, Al44Y4N48. Structures were searched with the learned potential PET-MAD, which also proposed the steps, and relaxed on r²SCAN+rVV10's forces at the k-point (¼, ¼, ¼). Values in r²SCAN, PBEsol and LDA are each relaxed again in that functional, on its own lattice, and HSE06's are single points on the r²SCAN+rVV10 structures. Energies, gaps and charges are taken on four k-points that include Γ, after a search for lower electronic states, which also tries spin in the main method, and in the others if the gap is narrow. A gap is between the last filled and the first empty level there, a defect's included. The smooth cutoff is centred at 570 eV, or 510 eV in HSE06. The film is a bulk cell with no surfaces, whose plane is held at this strain from the same composition's stress-free wurtzite phase (positive is tensile). Its height is free. The cations are in one fixed quasi-random arrangement. Coordinations are Hoppe's effective ones, with their weighted bond lengths. The layered structure is the wurtzite's own cell, relaxed with each column's mean buckling held at zero, so it needn't be a minimum. Two cells' levels are lined up by the mean electrostatic potential at their N atoms. There is no vibrational, surface or interface energy.", "known_errors": ["The checks against measurements give mean differences, for r²SCAN+rVV10 unless another method is named. Our marks were set beforehand. A value's is in brackets, and changes between compositions or stresses have to be within 50% of their size, with 80% going the right way.", "The lattice constant a, against AlScN and GaScN films: 0.8% off on 13 values (mark 1%); the changes are 31% off; 9 of 9 go the right way. This met our marks.", "The ratio c/a, against AlScN, AlBN, GaScN and ZnMgO films: 0.9% off on 20 values (mark 1.5%); the changes are 33% off; 12 of 12 go the right way. This met our marks.", "The HSE06 gap, against AlScN, AlBN, AlYN and ZnMgO films: 12% off on 13 values (mark 10%); the changes are 39% off; 7 of 8 go the right way. This missed our marks.", "The dopant's share past which rock salt is lower than wurtzite, against where it first appears in films: 33% off on 4 values (mark 25%). This missed our marks. It's 49% against 35 to 40% in AlScN, 37% against 58% in ZnMgO, and 19% against 30% in AlCrN.", "Other dopants weren't checked, nor the effects of vacancies or strain.", "VASP's r²SCAN+rVV10 differs by 1% on 7 energies (of 339 meV per formula unit on average).", "In undoped crystals, on 33 energies (of 350 meV per formula unit on average), the differences from the RPA are 3% for r²SCAN+rVV10, 5% for r²SCAN, 9% for PBEsol, 6% for LDA and 4% for HSE06.", "A doped cell's stress-free phases are searched twice, the second time harder. So a lower form may remain.", "Another quasi-random arrangement of the dopants changed 36 energies between phases by 5% on average, and 27 meV per formula unit at most."], "energy_over_the_wurtzite_phase_meV_per_formula_unit": {"layered hexagonal (held flat)": {"r²SCAN+rVV10": 408.0, "r²SCAN": 412.1, "PBEsol": 366.5, "LDA": 374.9, "HSE06": 401.5, "methods_agree_on_the_sign": "yes"}}, "lowest_of_these": {"r²SCAN+rVV10": "wurtzite", "r²SCAN": "wurtzite", "PBEsol": "wurtzite", "LDA": "wurtzite", "HSE06": "wurtzite"}, "changes": {"from": "AlN with Y on 8.33% of the cation sites, stress-free", "the layered hexagonal (held flat) phase's energy over the wurtzite phase's, in meV per formula unit": {"r²SCAN+rVV10": 191.6, "r²SCAN": 186.2, "PBEsol": 190.5, "LDA": 200.6, "HSE06": 189.7, "methods_agree_on_the_sign": "yes"}, "the wurtzite phase's gap, in eV": {"r²SCAN+rVV10": 0.0, "r²SCAN": 0.0, "PBEsol": 0.01, "LDA": 0.0, "HSE06": 0.0, "methods_agree_on_the_sign": "too close to tell"}, "the wurtzite phase's last filled and first empty levels, in eV": {"HSE06": [0.0, 0.0]}}, "phases": {"wurtzite": {"search": "PET-MAD relaxed 17 starts, of which 17 kept this phase, and r²SCAN+rVV10 refined 1.", "r²SCAN+rVV10": {"a_A": 3.166, "c_A": 5.02, "c_over_a": 1.586, "mean_u": 0.3845, "least_and_most_buckling_of_a_column_A": [0.41, 0.64], "volume_per_cation_site_A3": 21.79, "by_element": {"Al": {"coordination": 4.0, "bond_A": 1.899, "bader_charge_e": 2.5}, "Y": {"coordination": 4.1, "bond_A": 2.191, "bader_charge_e": 1.97}, "N": {"coordination": 3.8, "bond_A": 1.906, "bader_charge_e": -2.45}}, "mean_stress_in_the_plane_GPa": 0.0}, "r²SCAN": {"a_A": 3.17, "c_A": 5.028}, "PBEsol": {"a_A": 3.174, "c_A": 5.024}, "LDA": {"a_A": 3.149, "c_A": 4.984}, "gap_eV": {"r²SCAN+rVV10": 4.18, "r²SCAN": 4.2, "PBEsol": 3.5, "LDA": 3.72, "HSE06": 4.96}}, "layered hexagonal (held flat)": {"r²SCAN+rVV10": {"a_A": 3.166, "c_A": 4.52, "c_over_a": 1.427, "mean_u": 0.5, "least_and_most_buckling_of_a_column_A": [0.0, 0.0], "volume_per_cation_site_A3": 19.62, "by_element": {"Al": {"coordination": 3.5, "bond_A": 1.831, "bader_charge_e": 2.52}, "Y": {"coordination": 4.4, "bond_A": 2.144, "bader_charge_e": 1.93}, "N": {"coordination": 3.3, "bond_A": 1.836, "bader_charge_e": -2.47}}, "mean_stress_in_the_plane_GPa": -30.1}, "r²SCAN": {"a_A": 3.17, "c_A": 4.54}, "PBEsol": {"a_A": 3.174, "c_A": 4.505}, "LDA": {"a_A": 3.149, "c_A": 4.454}, "gap_eV": {"r²SCAN+rVV10": 3.11, "r²SCAN": 3.17, "PBEsol": 2.6, "LDA": 2.55, "HSE06": 3.82}, "last_filled_and_first_empty_levels'_shifts_from_the_wurtzite_phase_eV": {"HSE06": [1.24, 0.1]}}}, "r²SCAN+rVV10_structure_of_the_wurtzite_phase": {"cell_A": [[9.499, 0.0, 0.0], [0.0, 10.968, 0.0], [0.0, 0.0, 10.041]], "fractional_positions": {"Al": "0.9987 0.0026 0.0002; 0.1647 0.2506 0.9989; 0.0015 0.1668 0.2507; 0.1562 0.4145 0.2460; 0.9931 0.9992 0.5008; 0.1591 0.2523 0.5000; 0.9996 0.1672 0.7495; 0.1614 0.4187 0.7550; 0.9979 0.5010 0.9999; 0.1639 0.7496 0.0007; 0.0033 0.6678 0.2503; 0.1580 0.9158 0.2448; 0.9923 0.4977 0.5016; 0.1579 0.7546 0.5005; 0.0010 0.6655 0.7500; 0.1618 0.9161 0.7576; 0.3320 0.0004 0.0026; 0.5008 0.2463 0.0070; 0.3293 0.1732 0.2465; 0.5082 0.4068 0.2485; 0.5074 0.2437 0.4941; 0.3307 0.1599 0.7550; 0.3309 0.5021 0.0106; 0.4951 0.7532 0.9940; 0.3280 0.6806 0.2477; 0.5024 0.9205 0.2439; 0.5068 0.7543 0.5080; 0.3263 0.6717 0.7536; 0.5009 0.9173 0.7567; 0.6691 0.0006 0.9993; 0.8342 0.2489 0.0000; 0.6709 0.1629 0.2497; 0.8370 0.4098 0.2512; 0.6755 0.9964 0.4996; 0.8335 0.2482 0.4995; 0.6687 0.1581 0.7484; 0.8395 0.4154 0.7518; 0.6699 0.4951 0.0027; 0.8402 0.7540 0.9964; 0.8397 0.9212 0.2497; 0.6796 0.4986 0.5053; 0.8360 0.7505 0.5071; 0.6726 0.6700 0.7523; 0.8363 0.9174 0.7512", "Y": "0.3332 0.9991 0.4906; 0.4992 0.4106 0.7480; 0.3292 0.5035 0.4779; 0.6661 0.6699 0.2447", "N": "0.0000 0.0059 0.1882; 0.1634 0.2513 0.1867; 0.9982 0.1632 0.4424; 0.1367 0.4070 0.4310; 0.0003 0.0017 0.6922; 0.1676 0.2509 0.6934; 0.9999 0.1674 0.9390; 0.1659 0.4177 0.9470; 0.9956 0.5023 0.1888; 0.1627 0.7504 0.1881; 0.9978 0.6627 0.4428; 0.1391 0.9098 0.4310; 0.9997 0.4992 0.6923; 0.1623 0.7543 0.6920; 0.0010 0.6654 0.9387; 0.1640 0.9166 0.9478; 0.3296 0.0036 0.2000; 0.5022 0.2423 0.1939; 0.3301 0.1929 0.4319; 0.5280 0.4065 0.4427; 0.3293 0.9941 0.7119; 0.4988 0.2199 0.6807; 0.3329 0.1678 0.9456; 0.4966 0.4155 0.9669; 0.3331 0.5026 0.2095; 0.4783 0.7640 0.1772; 0.3338 0.7003 0.4357; 0.5277 0.9078 0.4305; 0.3116 0.5118 0.6972; 0.4993 0.7506 0.6998; 0.3300 0.6667 0.9436; 0.5013 0.9203 0.9445; 0.6710 0.9994 0.1878; 0.8364 0.2460 0.1908; 0.6724 0.1601 0.4391; 0.8346 0.4128 0.4410; 0.6695 0.9938 0.6913; 0.8318 0.2489 0.6909; 0.6668 0.1672 0.9401; 0.8351 0.4142 0.9408; 0.6722 0.4787 0.1873; 0.8569 0.7632 0.1828; 0.6693 0.6649 0.4646; 0.8351 0.9134 0.4411; 0.6889 0.5087 0.6927; 0.8383 0.7532 0.6967; 0.6680 0.6667 0.9496; 0.8346 0.9194 0.9394"}}, "run_times": ["one phase's search with PET-MAD, and its r²SCAN+rVV10 relaxations in our DFT code (96 atoms): 152 s on 4 vCPUs (AMD EPYC).", "one phase's search with PET-MAD, and its r²SCAN+rVV10 relaxations in our DFT code (96 atoms): 111 s on 8 vCPUs (AMD EPYC).", "one phase's r²SCAN+rVV10 relaxations in our DFT code as a clamped film, with starts and steps from PET-MAD (96 atoms): 121 s on 8 vCPUs (Intel Xeon).", "one route's r²SCAN+rVV10 relaxations and elastic bands in our DFT code, with starts and steps from PET-MAD (96 atoms): 465 s on 8 vCPUs (AMD EPYC 9755).", "r²SCAN+rVV10 single points in our DFT code, with a search for lower electronic states and Bader charges (96 atoms): 342 s on 8 vCPUs (AMD EPYC 9755).", "the phases, bands and saddle relaxed again in r²SCAN, in our DFT code, with steps from PET-MAD (96 atoms): 323 s on 8 vCPUs (AMD EPYC 9755).", "r²SCAN single points in our DFT code, with a search for lower electronic states (96 atoms): 159 s on 8 vCPUs (AMD EPYC 9755).", "the phases, bands and saddle relaxed again in PBEsol, in our DFT code, with steps from PET-MAD (96 atoms): 321 s on 8 vCPUs (AMD EPYC 9755).", "PBEsol single points in our DFT code, with a search for lower electronic states (96 atoms): 41 s on 8 vCPUs (AMD EPYC 9755).", "the phases, bands and saddle relaxed again in LDA, in our DFT code, with steps from PET-MAD (96 atoms): 253 s on 8 vCPUs (AMD EPYC 9755).", "LDA single points in our DFT code, with a search for lower electronic states (96 atoms): 39 s on 8 vCPUs (AMD EPYC 9755).", "HSE06 single points in our DFT code, with a search for lower electronic states (96 atoms): 29 s on one H100."]}